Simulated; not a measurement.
{"formula": "Zr2Ni2In", "space_group": "P4/mbm", "property": "surface energy and work function", "of": {"face": "(1 0 0)", "termination": "Zr, with Ni at 0.31 Å beneath it as cut"}, "method": {"name": "r²SCAN on a slab", "program": "dft", "known_error": "In our r²SCAN tests, work functions were 0.2 eV too low on average and up to 0.7 (37 faces of 16 crystals), and five elements' mean surface energies within 21% of measurement; compounds' are untested."}, "notes": ["The slab has no spin, so any moment that Ni would take up at the face is left out.", "The surface stress is rough: in our test on one face of a metal, it went from 0.8 to 1.9 N/m with the mesh and the thickness.", "The cut breaks 16.8 Zr–In (3.15 Å), 16.8 Zr–Ni (2.68 Å) and 8.4 Ni–In (2.84 Å) bonds per nm², for the two new faces together.", "The slab is bare and stoichiometric. A learned potential (PET-OMat) chose its cut and starting positions, from which r²SCAN relaxed it. A reconstruction may have been missed, and no other thickness was tried."], "values": {"surface_energy_J_per_m2": 2.07, "work_function_eV": 3.68, "tensile_surface_stress_averaged_over_directions_N_per_m": 0.6, "outer_atoms_move_out_from_slab_middle_A": {"Zr": -0.2}}, "structure": {"cell": {"a": 7.178, "c": 3.323}, "sites": [["Zr", "4g", 0.1678, 0.6678, 0], ["Ni", "4h", 0.3751, 0.8751, 0.5], ["In", "2b", 0, 0, 0.5]], "relaxed_in": "r²SCAN", "starting_structure": "a calculated one from the Materials Project", "slab": {"atoms": 20, "thickness_A": 14.4, "surface_cell": {"a": 3.32, "b": 7.18, "gamma": 90.0}}}, "ground_state": {"method": "r²SCAN", "program": "dft", "energy_above_hull_meV_per_atom": 0, "magnetic_order": "none"}, "run_times": {"this_property": ["The learned potential PET-OMat, first guess at the structure, which DFT may not use (10 atoms): 8 s on 4 vCPUs (Intel Xeon).", "The learned potential PET-OMat, screening and relaxations of candidate slabs, 3 runs (at most 112 atoms): from 44 s (1 face) to 3.5 min (10 faces) on 16 vCPUs (AMD EPYC), summing to 5.1 min.", "r²SCAN relaxation in a fixed cell, 5 runs (cell with vacuum): from 33 s (20 atoms, 66 k-points, 5 steps) to 3.5 min (60 atoms, 22 k-points, 5 steps) on 16 vCPUs, summing to 8.3 min.", "r²SCAN single point, 9 runs: from 18 s (10 atoms, 1,360 k-points) to 2.4 min (60 atoms, 51 k-points, cell with vacuum) on 16 vCPUs (AMD EPYC), summing to 9.2 min.", "Together these used 6.0 vCPU-hours.", "These runs were for 5 cuts of its faces together."]}}